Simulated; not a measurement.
{"formula": "Ca5Bi3F", "space_group": "I4/mcm", "property": "point defect", "of": {"defect": "O on Bi's site", "site": ["Bi", "8h", 0.3429, 0.8429, 0]}, "method": {"name": "r²SCAN+rVV10 supercell at one k-point, searched from several starting structures in PBEsol, corrected for its size, and set against HSE06's band edges", "program": "VASP 6.6.1, with our DFT code for the band edges and the permittivity, and pydefect 0.10.1 for the correction"}, "notes": ["Charges from +1 to −1 were calculated, in a supercell of 72 atoms whose images lie 12.2 Å apart. There, at one mean-value k-point, away from Γ, VASP relaxed 13 defect structures with PBEsol, and then, with r²SCAN+rVV10, the best at each charge that the defect held. A relaxation stops, often at its first step in the second functional, once it is predicted to gain under 4 meV more in the first or 8 meV in the second, and that gain is counted. One that runs out of steps may have up to 50 meV left. The size correction (after Kumagai and Oba) uses a static permittivity of 18 to 25 by axis, from our DFT code's perturbation theory with r²SCAN. That functional gives this crystal a direct gap of only 0.48 eV, so the permittivity is a rough one, from a coarse k-mesh that avoids the points of high symmetry. Of two sites it is on the one that is lowest at a charge of +1, by 0.97 eV in PBEsol. Its other charges were started only there, and on another site its levels may differ.", "F₂ and O₂ are taken as no richer than at 1000 K and 1 bar, and all else is at 0 K.", "The remaining notes are on the crystal's structure and ground state.", "Without spin–orbit coupling, the gap in r²SCAN+rVV10 of a compound of Pb, Bi or Po can be far wider than the real one, as it is in PbTe and Bi₂Te₃.", "With spin–orbit coupling a gap in r²SCAN+rVV10 is usually too narrow, so it needn't be nearer the real one than the gap without."], "structure": {"cell": {"a": 8.601, "c": 13.937}, "sites": [["Ca", "4c", 0, 0, 0], ["Ca", "16l", 0.1466, 0.6466, 0.1421], ["Bi", "4a", 0, 0, 0.25], ["Bi", "8h", 0.3429, 0.8429, 0], ["F", "4b", 0, 0.5, 0.25]], "relaxed_in": "r²SCAN+rVV10", "starting_structure": "a guess, made by putting other elements into another crystal's structure, and relaxing or resizing it with learned potentials"}, "values": {"host_band_gap_eV": 0.42, "stable_charges": [1, 0], "transition_levels": [{"charges": "+1/0", "above_valence_band_eV": 0.05, "below_conduction_band_eV": 0.37}], "formation_energy_with_fermi_level_at_valence_band_top_eV": {"+1": 1.94, "0": 2.0, "-1": 2.45}, "formation_energy_with_fermi_level_in_mid_gap_eV": 2.0, "growth_for_these_energies": {"favours_the_defect": "most", "chemical_potentials_from_elements_at_0_K_eV": {"O": -6.37, "Bi": -1.96}, "in_equilibrium_with": ["solid CaF₂ from the Materials Project", "solid Ca₅Bi₃ from the Materials Project", "solid Ca₄Bi₂O from the Materials Project"]}, "unpaired_electrons": {"+1": 0, "0": 1}}, "ground_state": {"method": "r²SCAN+rVV10", "program": "our DFT code", "energy_above_hull_meV_per_atom": 0, "magnetic_order": "none"}, "notes_on_the_results": {"notes": ["Aligned by the mean electrostatic potential, HSE06's valence-band top lies 0.10 eV below r²SCAN+rVV10's, and its conduction-band bottom 0.09 eV below r²SCAN+rVV10's, whose gap is 0.41 eV with the supercell's settings. Spin–orbit coupling is left out, and may narrow that gap by up to about 1 eV. Unless it is said below, a deep level stays put while those edges move, so its depth changes by that edge's shift.", "No negative state was found to be stable in the gap (though the crossing (0/−1) lies only 0.03 eV inside the conduction band).", "At a charge of +1, it has 3 Ca at 2.16 to 2.21 Å, where Bi had 8 Ca at 3.10 to 3.28 Å (of which 5 Ca are now 3.72 to 4.56 Å away), and lies 1.3 Å off the site. At a charge of 0, with one unpaired electron and 52% of the atoms' spin on five Ca, one O and one Bi, it has 4 Ca at 2.16 to 2.31 Å and 1 F at 2.53 Å, where Bi had 8 Ca at 3.10 to 3.28 Å (of which 5 Ca are now 4.21 to 5.25 Å away), and lies 2.4 Å off the site.", "The level (+1/0) lies inside r²SCAN's own valence band, and would leave the gap if it moved with that edge to HSE06's. The level (+1/0) lies so near the valence-band top that the charge +1 may not be stable. At a charge of 0 it has moved so far that it is really an interstitial beside a vacancy. Only the nearest neighbours are listed, so longer bonds may be left out."], "on_the_method": {"known_error": "Twenty donors' levels were 0.15 eV from measured ones on average, but the seven deeper than 0.1 eV were 0.4 off and the worst 1.4; formation energies were 0.5 eV off for Schottky and Frenkel pairs, nearly all in halides, and a like calculation of neutral oxygen vacancies was 0.8 eV off."}}, "run_times": {"this_property": ["Our DFT code, r²SCAN single point, 2 runs (18 atoms): 12 s (16 k-points) and 19 s (75 k-points) on 4 vCPUs (AMD EPYC).", "Our DFT code, r²SCAN single point with band energies (18 atoms, 75 k-points, bands at 49 k-points): 19 s on 16 vCPUs (AMD EPYC).", "Our DFT code, r²SCAN single point with band energies (18 atoms, 75 k-points, bands at 3 k-points): 18 s on 4 vCPUs (AMD EPYC).", "Our DFT code, HSE06 single point with band energies (18 atoms, 32 k-points, bands at 1 k-point): 2.6 min on 16 vCPUs (AMD EPYC).", "Our DFT code, r²SCAN single point with band energies (18 atoms, 75 k-points, bands at 4 k-points): 16 s on 4 vCPUs (AMD EPYC).", "Our DFT code, r²SCAN DFPT permittivity and Born charges with their ground state (18 atoms, 16 k-points): 2.9 min on 16 vCPUs (AMD EPYC).", "Our DFT code, r²SCAN DFPT Γ-point phonons with their ground state (18 atoms, 16 k-points): 18 min on 16 vCPUs (AMD EPYC).", "pydefect, finite-size charge corrections, 12 runs: 2 to 3 s each on 4 vCPUs (AMD EPYC), summing to 27 s.", "Its runs, timed or not, include those on the perfect crystal, and any on an element, but not those behind its hull of competing phases."]}}